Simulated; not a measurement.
{"property": "core-level binding energies and their shifts (XPS)", "surface": "bare W(110)", "species": "Si2H6 (disilane), after a reaction on the surface. It is split into 2 × SiH3 (bonded to the surface's W). Within the adsorbate 1 Si–Si bond opened.", "structure_from": "r²SCAN+rVV10 in our DFT code relaxed it, after a search with a learned potential. That search was for the whole adsorbate and met this product on the way, so other products may lie lower, and the barrier to it wasn't calculated. In that functional it lies at -5.68 eV from the clean slab and the free adsorbate.", "series": ["Core levels of the products of the adsorption of Si2H6 on the close-packed faces of bare metals, changing the metal", "Core levels of the products of the adsorption of Si2H6 on the metals, nitrides and oxides that meet in selective deposition, changing the surface"], "slab": "The slab was cut from the bulk crystal, with 4 atomic layers. The lowest 2 are held at the bulk's places. Here its cell has 64 W, 2 Si and 6 H in all, on 1.13 nm², which makes 0.88 of the added species per nm².", "definition": "A binding energy is the energy that takes one electron out of that atom's core shell, with the other electrons relaxed and the nuclei held, as in the main line of an X-ray photoelectron spectrum (XPS). It counts from the Fermi level. For a shift from a gas, the clean face's work function is added. A shift is this line less the other, so that a positive one is a higher binding energy. Its initial-state part is the change in the depth of the shell's Kohn–Sham level without a hole, and its final-state part is the rest, which is negative where the hole is better screened. Satellites, multiplets and vibrations are left out.", "method": "Plane-wave PAW DFT in VASP 6.6.1, in r²SCAN, RPBE and PBEsol, all on that one structure, with a cutoff of 450 eV, real-space projectors, Gaussian smearing of 0.15 eV, a Γ-centred 3×3 mesh, and the Coulomb kernel cut off across the vacuum. The PAW files are W_sv_GW, Si_GW and H. Each energy is the difference of two self-consistent total energies, with and without the hole (ΔSCF). The hole is spherical and has no spin, and the rest of the core is frozen. The runs have no spin. The electron goes to the Fermi level. Our own classical correction, for a charge and its mirror image with the calculated dipole, takes out the repulsion of the hole's periodic images. Charges are Bader's, from critic2, and count the hole's own. They're only a rough guide to a shift, since a hole makes its atom's basin swell, and the border between two atoms of one element moves easily. So a species' gain of Bader electrons overstates what the hole draws from the slab, most of all where its atom is bonded to the surface. A bond here is a distance within about 0.4 Å of the sum of two covalent radii. For H that is 0.3 Å, but one of the species' that bridges to the surface stays bonded until it's about a fifth further off than in the free molecule.", "scale": "The calculation gives only differences, so each functional is made to match one measured line of each element, which no shift depends on: Si 2p3/2 at 107.1 eV in SiH4 gas (our estimate from the 107.3 eV that Ozaki et al., 2016 give for Si 2p, which we take for the doublet's centre); W 4f7/2 at 31.4 eV from the Fermi level in tungsten (as given by the X-Ray Data Booklet).", "known_errors": "Our lab check was on faces of metals, clean and with atoms or small molecules. r²SCAN missed 19 measured shifts of the substrate's own top atoms by 0.07 eV on average, or 20% of their mean size (RPBE by 0.06 eV and PBEsol by 0.06 eV), and by 0.1 at most, and had the right sign in 15 of the 15 of 0.2 eV or more. It missed 34 binding energies by 0.20 eV on average, or 0.05% (RPBE by 0.26 eV and PBEsol by 0.27 eV), and by 0.7 at most. In a change of those from one species or surface to another it missed by 0.29 eV, or 23% of the changes' mean size. That met our own marks. It had no case like this one, with such a species on this sort of substrate, so these values' errors may be larger. On the molecules by which we chose the PAW files, r²SCAN's shifts differed on average from those of all-electron PySCF, whose whole core relaxes, by 0.18 eV for Si (7%; 6 molecules; 0.11 eV in the final-state part alone) and 0.07 eV for W (1%; 4 molecules; 0.03 eV in the final-state part alone). In tests on Al, Cu or Ru, a line moved by 0.02 eV on average and 0.07 at most with the holes twice as far apart, at the same coverage (6 holes, in PBEsol); by 0.01 eV on average and 0.02 at most with a finer k-mesh (6 holes, in PBEsol); by 0.04 eV on average and 0.14 at most with a cutoff of 600 eV and exact projectors (6 holes, in r²SCAN). At the top of a tall species the holes' distance moved one by 0.11 eV. No thicker slab of a metal was tested. No shift of a surface species from a free molecule was checked against measurements, and such a one also has the error of the face's vacuum level. The lines are for this coverage, and include the field of the species in the other cells. In three PBEsol tests outside metals, a quarter of the coverage moved a line by 0.14 to 0.37 eV, or 14 to 27% of the species' change to the vacuum level. A line also depends on its structure: bonds 0.02 Å shorter moved one molecule's Hf 4f by 0.22 eV.", "substrate": {"about": "Its own lines are of a hole in a supercell of 64 atoms of the bulk crystal, at the slab's calculated lattice. The scales' crystals have lattices of their own, so even a pure metal's line can differ a little from the one that sets its scale.", "binding_energy_eV": {"W 4f7/2": {"r²SCAN": 31.39, "RPBE": 31.39, "PBEsol": 31.39}}, "clean_face's_work_function_eV": {"r²SCAN": 4.92, "RPBE": 4.68, "PBEsol": 4.92}, "work_function_with_the_species_in_r²SCAN_eV": 4.54}, "lines": [{"line": "Si 2p3/2", "atom": "Si1", "which_is": "Si in SiH3, bonded to 3 H, and to 3 W of the surface", "atoms_like_it_with_itself": 2, "bond_lengths_ang": {"H": [1.48, 1.76, 1.76], "surface W": [2.51, 2.51, 2.54]}, "height_over_the_clean_face's_outermost_heavy_atom_ang": 1.9, "binding_energy_eV": {"r²SCAN": 99.77, "RPBE": 99.81, "PBEsol": 99.85}, "shifts": [{"from": "free Si2H6's Si bonded to 3 H and Si", "eV": {"r²SCAN": -1.9, "RPBE": -2.08, "PBEsol": -1.85}, "initial-state_part_in_r²SCAN_eV": 1.26, "final-state_part_in_r²SCAN_eV": -3.16}], "in_r²SCAN": {"bader_charge_without_and_with_the_hole_e": [1.13, 0.15], "species'_gain_of_bader_electrons_with_the_hole": 1.15, "correction_for_the_hole's_images_already_included_eV": 0.0}}, {"line": "W 4f7/2", "atom": "W2", "which_is": "surface W bonded to H and 10 W, and to Si of the species", "atoms_like_it_with_itself": 4, "bond_lengths_ang": {"H": [1.82], "W": "2.72 to 3.21", "species Si": [2.51]}, "height_over_the_clean_face's_outermost_heavy_atom_ang": 0.1, "binding_energy_eV": {"r²SCAN": 31.09, "RPBE": 31.1, "PBEsol": 31.09}, "shifts": [{"from": "the substrate's own line", "eV": {"r²SCAN": -0.3, "RPBE": -0.29, "PBEsol": -0.3}, "initial-state_part_in_r²SCAN_eV": -0.28, "final-state_part_in_r²SCAN_eV": -0.02}], "in_r²SCAN": {"bader_charge_without_and_with_the_hole_e": [0.15, -0.49], "correction_for_the_hole's_images_already_included_eV": 0.0}}, {"line": "W 4f7/2", "atom": "W3", "which_is": "surface W bonded to 10 W, and to 2 Si of the species", "atoms_like_it_with_itself": 1, "bond_lengths_ang": {"W": "2.76 to 3.19", "species Si": [2.54, 2.54]}, "height_over_the_clean_face's_outermost_heavy_atom_ang": 0.1, "binding_energy_eV": {"r²SCAN": 31.1, "RPBE": 31.11, "PBEsol": 31.11}, "shifts": [{"from": "the substrate's own line", "eV": {"r²SCAN": -0.29, "RPBE": -0.28, "PBEsol": -0.28}, "initial-state_part_in_r²SCAN_eV": -0.25, "final-state_part_in_r²SCAN_eV": -0.04}], "in_r²SCAN": {"bader_charge_without_and_with_the_hole_e": [0.17, -0.51], "correction_for_the_hole's_images_already_included_eV": 0.0}}], "agreement_of_the_functionals": {"shifts_whose_sign_they_agree_on": 3, "shifts_whose_sign_they_disagree_on": 0, "their_mean_span": "0.08 eV, or 10% of the shifts' mean size"}, "clean_face's_top_atoms'_binding_energies_in_r²SCAN_eV": ["W bonded to 10 W, 0.0 Å deep: 31.16", "W bonded to 14 W, 2.2 Å deep: 31.40"], "structure": {"about": "In Å, with z along the outward normal. The atoms with lines are numbered, and the rest of the species and the slab's nearest atoms follow.", "cell_ang": [[10.951, 0.0, 0.0], [-3.65, 10.325, 0.0], [0.0, 0.0, 21.0]], "atoms": ["Si1 0.00 0.00 0.00", "W2 -0.54 -1.58 -1.88", "W3 -1.44 1.02 -1.82", "Si -2.89 2.04 0.00", "H -2.95 2.09 1.48", "H -2.54 3.76 -0.07", "H -4.39 1.14 -0.07", "H 1.50 0.90 -0.07", "H -0.35 -1.72 -0.07", "H 0.06 -0.04 1.48", "W -2.35 3.63 -1.88", "W 1.31 1.04 -1.88", "W -4.20 1.01 -1.88", "W 0.38 -4.14 -1.93", "W -3.28 -1.57 -1.96", "W -1.45 -2.87 -4.13", "W 0.36 -0.26 -4.12", "W 2.23 -1.58 -1.93", "W -2.36 -0.28 -4.10", "W -0.52 2.32 -4.10", "W 1.28 -2.84 -4.09", "W -6.92 1.02 -1.93", "W -2.35 -4.15 -1.95", "W 0.39 3.61 -1.96", "W -1.47 -6.71 -1.93", "W -3.25 2.30 -4.12"]}, "run_times": ["the ground state of a slab in VASP, in PBEsol and then RPBE and then r²SCAN (72 atoms): 6,929 s on 16 vCPUs (AMD EPYC).", "a core hole of a slab in VASP, in PBEsol and then RPBE and then r²SCAN, 3 runs (72 atoms): 5,726 to 8,313 s each on 16 vCPUs (AMD EPYC)."]}